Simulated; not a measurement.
{"formula": "LaTiO3", "space_group": "Pm-3m", "property": "surface energy and work function", "of": {"face": "(2 1 0)", "terminations": ["LaO, with TiO2 at 0.88 Å beneath it as cut", "TiO2, with LaO at 0.88 Å beneath it as cut"]}, "method": {"name": "r²SCAN on a slab", "program": "dft", "known_error": "In our r²SCAN tests, work functions were 0.2 eV too low on average and up to 0.7 (37 faces of 16 crystals), and five elements' mean surface energies within 21% of measurement; compounds' are untested."}, "notes": ["The surface stress is rough: in our test on one face of a metal, it went from 0.8 to 1.9 N/m with the mesh and the thickness.", "The cut breaks 28.9 La–O (2.78 Å) and 8.7 Ti–O (1.97 Å) bonds per nm², for the two new faces together.", "The slab's two sides differ, so its energy and stress are their means, and any pair of numbers is in the order of the terminations.", "The slab's atoms weren't shaken in DFT, so any distortion that orders the orbitals at the face may have been missed. In our tests with a U on six faces whose ions have a choice of orbitals, shaking lowered two surface energies, by 12 and 23%.", "The slab is bare and stoichiometric. A learned potential (PET-OMat) chose its cut and starting positions, from which r²SCAN relaxed it, with its middle held. A reconstruction may have been missed, and no other thickness was tried.", "The remaining notes are on the crystal's structure and ground state.", "A real form can lie above another if it is made at high pressure or temperature. DFT can also misrank two forms, as r²SCAN puts rutile above anatase, and hcp Co above bcc."], "caution": "Some of these results are doubtful; see the notes after them.", "structure": {"cell": {"a": 3.933}, "sites": [["La", "1a", 0, 0, 0], ["Ti", "1b", 0.5, 0.5, 0.5], ["O", "3c", 0, 0.5, 0.5]], "relaxed_in": "r²SCAN", "starting_structure": "a calculated one from the Materials Project", "slab": {"atoms": 30, "thickness_A": 10.6, "surface_cell": {"a": 3.93, "b": 8.8, "gamma": 90.0}}}, "values": {"mean_surface_energy_J_per_m2": 1.36, "work_function_eV": [2.57, 2.23], "mean_tensile_surface_stress_averaged_over_directions_N_per_m": 1.9, "outer_atoms_move_out_from_slab_middle_A": [{"O": -0.4, "La": -0.31}, {"Ti": -0.1, "O": {"least": -0.31, "greatest": 0.17}}]}, "ground_state": {"method": "r²SCAN", "program": "dft", "energy_above_hull_meV_per_atom": 42, "magnetic_order": "none"}, "notes_on_the_results": {"notes": ["In r²SCAN+U (U = 1.4 eV on Ti) the crystal is a metal. Here it's relaxed and cut without the U, which our slabs keep only for closed shells, or for magnets with a clear gap. The slab's d or f electrons may still have settled in other orbitals than the crystal's, which isn't checked directly.", "Another cut of this face gives 1.34 J/m², as the mean of its two sides.", "Another cut of this face gives 1.44 J/m².", "The remaining notes are on the crystal's structure and ground state.", "The crystal lies 42 meV per atom above another structure of this formula, a measured one (COD 1532652) in space group Pnma."]}, "run_times": {"this_property": ["The learned potential PET-OMat, first guess at the structure, which DFT may not use (5 atoms): 9 s on 4 vCPUs (Intel Xeon).", "The learned potential PET-OMat, screening and relaxations of candidate slabs, 4 runs (at most 112 atoms): from 70 s (1 face) to 4.2 min (7 faces) on 16 vCPUs, summing to 8.9 min.", "r²SCAN relaxation in a fixed cell, 7 runs (cell with vacuum): from 94 s (30 atoms, 50 k-points, 9 steps) to 3.2 min (35 atoms, 42 k-points, 14 steps) on 16 vCPUs (AMD EPYC), summing to 15 min.", "r²SCAN single point, 9 runs: from 46 s (10 atoms, 1,855 k-points) to 2.0 min (90 atoms, 35 k-points, cell with vacuum) on 16 vCPUs (AMD EPYC), summing to 12 min.", "r²SCAN single point, 3 runs (5 atoms): from 31 s (3,710 k-points) to 45 s (3,280 k-points) on 4 vCPUs (AMD EPYC), summing to 1.9 min.", "Together these used 9.8 vCPU-hours.", "These runs were for 7 cuts of its faces together."]}}